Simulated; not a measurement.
{"formula": "NiMn3Am4O12", "space_group": "P-1", "property": "Bader charges", "method": {"name": "r²SCAN+U (U = 2.4 eV on Ni and 1.7 eV on Mn), with Bader's analysis of the density", "program": "our DFT code", "known_error": "In our tests on over 100 crystals, our DFT code's and VASP's mean charges of an element differed by 0.01 e in the median, and by about 0.3 e at most, in perchlorates, where our DFT code's match a calculation with all the electrons."}, "notes": ["Sites are numbered by element in the order of the structure's list, and are given only where an element's atoms differ by 0.05 e or more.", "A Bader charge is not an oxidation state: in a salt it's usually smaller, and in an alloy it also counts how the atoms share the space.", "Our own script averages the atoms' charges, and gives any maximum of the density on a bond between two like atoms of a non-metal or metalloid to those atoms.", "Electrons between the atoms, as in an electride, count as an atom's unless the density has a maximum there.", "The values leave out spin–orbit coupling.", "The remaining notes are on the crystal's structure and ground state.", "Nearly all the compounds of Am from which the hull is built are copies of like elements' compounds, so a missing competing phase is likelier than usual.", "A partly filled 5f shell has several states in r²SCAN, and a calculation can end in one that is up to 0.1 eV per atom above the lowest, with another gap and another ranking of the magnetic orders. In our tests against measurement, r²SCAN bound trivalent americium too weakly, by about 0.8 eV for each Am atom, and tetravalent by 0.4. So it can make americium divalent where it really isn't.", "The ground state's moments on americium are the spins alone, without the orbital moments that spin–orbit coupling brings. In trivalent americium, the usual kind, the orbital moment cancels the spin, so americium may really have no moment.", "r²SCAN puts the filled 5f levels of americium too high and the empty ones too low, which can close a gap, and then makes its magnetic order unreliable.", "r²SCAN+U can choose the wrong magnetic order, or give one to a crystal that really has none."], "caution": "The crystal's structure or ground state is in some doubt; see the notes after the results.", "values": {"mean_charges_e": {"Ni": 1.34, "Mn": 1.86, "Am": 2.09, "O": -1.27}, "charges_of_unlike_sites_e": {"Mn1": 1.81, "Mn2": 1.95, "Mn3": 1.81}, "mean_basin_volumes_Å3": {"Ni": 8.2, "Mn": 7.1, "Am": 16.6, "O": 11.2}}, "structure": {"cell": {"a": 5.387, "b": 5.542, "c": 7.739, "alpha": 89.9, "beta": 90.42, "gamma": 90.7}, "sites": [["Ni", "1a", 0, 0, 0], ["Mn", "1b", 0, 0, 0.5], ["Mn", "1e", 0.5, 0.5, 0], ["Mn", "1h", 0.5, 0.5, 0.5], ["Am", "2i", 0.0058, 0.4513, 0.2468], ["Am", "2i", 0.4966, 0.9556, 0.2482], ["O", "2i", 0.0716, 0.9832, 0.7437], ["O", "2i", 0.205, 0.6865, 0.0336], ["O", "2i", 0.2054, 0.6789, 0.4628], ["O", "2i", 0.3046, 0.1872, 0.4647], ["O", "2i", 0.315, 0.2051, 0.0363], ["O", "2i", 0.4247, 0.4812, 0.7584]], "relaxed_in": "r²SCAN+U (U = 2.4 eV on Ni and 1.7 eV on Mn)", "starting_structure": "a guess, made by putting other elements into another crystal's structure, with its cell estimated from like compounds, by learned potentials and a fit to DFT's volumes"}, "ground_state": {"method": "r²SCAN+U", "program": "our DFT code", "energy_above_hull_meV_per_atom": 34, "magnetic_order": "ferrimagnetic", "kind_of_order_is_decided_in_this_method": false}, "notes_on_the_results": {"notes": ["The remaining notes are on the crystal's structure and ground state.", "The lowest calculated mixture of competing phases rests on the fitted energy of Ni, with which that metal's compounds are usually off by 0.1 eV for each of its atoms, and seldom by over 0.3. Alloys and other metal-rich compounds of Ni are left out in r²SCAN+U, and one of them might lower the mixture.", "The crystal comes out as a metal with its U, which suits insulators: a U favours moments, and an order of charges or orbitals that would open a gap can be missed.", "Spin–orbit coupling takes the ground state's density of states at the Fermi level from 0.02 to 0.31 per eV per atom."]}, "run_times": {"this_property": ["Our DFT code, r²SCAN+U single point with Bader charges (20 atoms, 392 k-points, spin-polarised): 4.8 min on 16 vCPUs (Intel Xeon)."]}}